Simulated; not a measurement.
{"formula": "Cs3Au2F", "space_group": "Cmcm", "property": "refractive index and optical absorption", "method": {"name": "r²SCAN by independent particles, moved to HSE06's gap, without excitons, local fields, phonons or spin–orbit coupling", "program": "dft", "known_error": "In our tests on 54 crystals with direct gaps over 1.2 eV, it missed the refractive index measured below the gap by 3% on average, while Abbe numbers were about a quarter too high, and absorption near the edge was often only half the measured."}, "notes": ["If p, d or f levels of Au form a band edge, spin–orbit coupling mixes them, which can brighten a weak or forbidden transition, though not one that parity forbids, and can shrink the spread between polarisations.", "The onsets share the error of HSE06's gap. In our tests on 150 semiconductors to which it gave 1 to 4 eV, HSE06 missed the measured gap by 0.3 eV on average, and was up to about 1 eV too narrow in ionic ones.", "Coordinates of k are in the reciprocal axes of the conventional cell.", "The remaining notes are on the crystal's structure and ground state.", "In an intermetallic compound, boride, carbide or silicide of a transition metal, the gap in r²SCAN can be too wide as well as too narrow."], "structure": {"cell": {"a": 4.61, "b": 25.215, "c": 8.223}, "sites": [["Cs", "4c", 0, 0.2189, 0.25], ["Cs", "8f", 0, 0.4169, 0.0056], ["Au", "4c", 0, 0.0023, 0.25], ["Au", "4c", 0, 0.8336, 0.25], ["F", "4c", 0, 0.6561, 0.25]], "relaxed_in": "r²SCAN", "starting_structure": "a calculated one from the Alexandria database"}, "values": {"refractive_index_at_long_wavelengths": 2.04, "electronic_permittivity": 4.16, "refractive_index_at_589_nm": 2.23, "refractive_index_at_589_nm_by_polarisation": {"along a": 2.22, "along b": 2.2, "along c": 2.28}, "birefringence_at_long_wavelengths": 0.024, "birefringence_at_589_nm": 0.073, "abbe_number": null, "onset_of_direct_absorption_at_1_per_μm_eV": 2.72, "onset_above_band_gap_eV": 0.15, "onset_of_direct_absorption_at_10_per_μm_eV": 3.11, "direct_absorption_at_589_nm_per_μm": 0, "efficiency_of_an_ideal_solar_cell_0.5_μm_thick_by_direct_absorption_percent": 8.1}, "ground_state": {"method": "r²SCAN", "program": "dft", "energy_above_hull_meV_per_atom": 50, "magnetic_order": "none"}, "notes_on_the_results": {"notes": ["Every transition is moved up by 0.05 eV, which makes the least direct gap 2.56 eV, as in HSE06. That is also its band gap.", "The transition across r²SCAN's least direct gap, at a point near k = (0.49, 0, 0), is weak: its Kane energy 2|p|²/m is 0.02 eV, as a mean over polarisations (0.00 along a, 0.06 along b and 0.00 along c). The first transition at that point whose mean Kane energy is 1 eV or more lies 0.34 eV higher.", "Some polarisation reaches 1 per μm at 2.70 eV, and at 3.07 eV all of them do, a spread of 0.37 eV. By axis, it is first reached at 2.87 eV along a, 3.07 eV along b and 2.70 eV along c.", "Up to 10 eV, the mean ε₂, smoothed by 0.1 eV, has peaks of 5.2 at 3.5 eV and 5.6 at 4.4 eV.", "The mean index rises by 0.2286 from 656 to 486 nm, for an Abbe number of 5.4, which doesn't count, since the crystal absorbs at or near those wavelengths.", "Sunlight (AM1.5G) offers 5.4 mA/cm² above the band gap of 2.56 eV, of which a film 500 nm thick on a mirror, with no reflection at its front, absorbs 3.9. With only the radiative loss of a perfect absorber with that gap, a film's efficiency would be 8.1%."]}, "run_times": {"this_property": ["HSE06 single point with band energies (12 atoms, 36 k-points, bands at 5 k-points): 23 s on 32 vCPUs (Intel Xeon).", "r²SCAN single point with independent-particle optics (12 atoms, 36 k-points, 152 bands, k·p interpolation between the k-points): 2.4 min on 4 vCPUs (Intel Xeon).", "r²SCAN single point with independent-particle optics (12 atoms, 36 k-points, 1 k-point for the optics, 32 empty bands): 37 s on 4 vCPUs (Intel Xeon).", "Together these used 24 vCPU-minutes."]}}